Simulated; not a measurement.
{"formula": "Cs2AgNbSe4", "space_group": "Fddd", "property": "core-level shift in X-ray photoemission", "of": {"line": "Se 3d", "reference": "2H-NbSe₂, in space group 194"}, "method": {"name": "r²SCAN without spin–orbit coupling, with a core electron taken out of one atom in a supercell of 48 atoms, and the valence electrons relaxed (ΔSCF). Our own script subtracts the reference crystal's result", "program": "VASP 6.6.1, with our DFT code and pydefect 0.10.1 for a charged supercell's images", "known_error": "In our tests on 31 lines of mostly covalent crystals with a gap and no oxygen or halogen, it missed the measured shifts by 0.3 eV on average, usually too high, and by about 0.9 in diamond, AlN and ZnS, while in ionic oxides most shifts were about 1 eV too high."}, "notes": ["The hole leaves the supercell charged. The screening part includes a correction of +0.39 eV for its periodic images, with the electrons' permittivity of 3.9 to 5.1 that our DFT code gives in r²SCAN.", "Counted from the valence band's top, as the known error's measurements of such crystals are too, a shift tells as much of that top as of the atom's charge. Counted from the Fermi level, as most spectra are, the line would lie higher by up to that top's real distance from the conduction band. The top is r²SCAN's, whose error differs between kinds of state, so a small shift between two crystals with unlike tops may be the functional's.", "A positive shift is a higher binding energy than the reference's. The initial-state part is from the level's depth in the ground state, and the screening part is positive where the hole is screened less well than in the reference. Satellites, vibrations and surfaces are left out.", "The level's depth is from the crystal's own cell, and the screening part from two runs of the supercell with the same settings, with the hole and without. There the hole's atom is a species of its own, and the others may have softer PAW files.", "The reference was calculated at its measured structure.", "The remaining notes are on the crystal's structure and ground state.", "r²SCAN+rVV10 puts Cu's and Ag's filled d levels too high, so such a compound's gap is typically 0.6 to 1.1 eV too narrow, and can close."], "structure": {"origin_choice": 2, "cell": {"a": 6.097, "b": 14.423, "c": 25.071}, "sites": [["Cs", "16g", 0.125, 0.125, 0.4442], ["Ag", "8a", 0.125, 0.125, 0.125], ["Nb", "8b", 0.125, 0.125, 0.625], ["Se", "32h", 0.0965, 0.2761, 0.9316]], "relaxed_in": "r²SCAN+rVV10", "starting_structure": "a measured one from the Crystallography Open Database"}, "values": {"binding_energy_from_the_valence_band_top_eV": 53.06, "binding_energy_shift_eV": -0.04, "initial_state_part_eV": -0.85, "screening_part_eV": 0.8, "counted_from": "the valence band's top", "reference_counted_from": "the Fermi level"}, "ground_state": {"method": "r²SCAN+rVV10", "program": "our DFT code", "energy_above_hull_meV_per_atom": 0, "magnetic_order": "none"}, "run_times": {"this_property": ["Our DFT code, r²SCAN DFPT permittivity and Born charges with their ground state (16 atoms, 40 k-points, further k-points of its own for the field's response): 28 s on 16 vCPUs (AMD EPYC).", "pydefect, image-charge correction: 2 s on 4 vCPUs (AMD EPYC).", "Its runs, timed or not, include those on its reference."]}}